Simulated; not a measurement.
{"formula": "BaV2O6", "space_group": "C2/m", "property": "relaxed structure and formation energy", "method": {"name": "r²SCAN", "program": "dft", "known_error": "On oxides and halides in our tests, it missed measured formation enthalpies by 0.07 eV per atom and volumes by 1% on average. Its competing phases and elements may have used one too. Put on one zero, their energies agreed within 0.13 meV per atom in nine of ten, but about one magnetic run in fifty ended in another state."}, "notes": ["The hull is built from a list of measured and predicted phases of these elements, in the same method. Most of those were relaxed by a learned potential and then loosely by DFT, which in a few left the potential's cell as it was.", "In our tests the cohesive energies of 22 transition metals missed by 0.4 eV per atom on average, and a compound carries its elements' errors in proportion.", "A label such as O1 counts that element's sites, in the structure's order.", "The formation energy is relative to bcc Ba, bcc V and O₂ molecules.", "In our tests on thirteen oxides of pentavalent V, the gap in r²SCAN was from 13% narrower than the measured one to 30% wider, and more often wider."], "caution": "Some of these results are doubtful; see the notes after them.", "values": {"formation_energy_eV_per_atom": -2.771, "energy_above_hull_meV_per_atom": 72, "cohesive_energy_eV_per_atom": 5.93, "band_gap_eV": 3.26, "gap_is_direct": false, "least_direct_gap_eV": 3.27, "density_g_per_cm3": 3.68, "volume_Å3_per_atom": 16.79, "magnetic_order": "none", "dimensions_of_bonding": 3, "is_polar": false, "nearest_neighbours_Å": {"V–O": 1.62, "Ba–O": 2.63}, "neighbours": {"Ba": "6 O (4 at 2.63 and 2 at 2.65 Å) [BaO₆ octahedron]", "V": "5 O (1 at 1.62, 1 at 1.68 and 3 at 1.95 Å, the nearest two 109° apart)", "O1": "1 V at 1.62 Å and 1 Ba at 2.65 Å", "O2": "3 V at 1.95 Å", "O3": "1 V at 1.68 Å and 2 Ba at 2.63 Å"}, "shortest_distances_of_other_pairs_Å": {"V–V": 3.08, "Ba–Ba": 3.75, "Ba–V": 3.93}, "lowest_mixture_of_other_formulas": [{"formula": "Ba3V4O13", "space_group": "C2/c", "share_of_atoms": 0.741, "formation_energy_eV_per_atom": -2.955, "structure_is_from": "the Materials Project"}, {"formula": "V2O5", "space_group": "P4/n", "share_of_atoms": 0.259, "formation_energy_eV_per_atom": -2.478, "structure_is_from": "our own calculations"}], "energy_above_that_mixture_meV_per_atom": 60}, "measured": ["Measured on BaV2O6 (C222): formation enthalpy -2280 kJ/mol (298 K, thermochemical tables).", "Measured on BaV2O6 (C222): formation enthalpy -2282 kJ/mol (298 K)."], "structure": {"cell": {"a": 11.027, "b": 3.754, "c": 7.477, "beta": 102.52}, "sites": [["Ba", "2a", 0, 0, 0], ["V", "4i", 0.2341, 0, 0.6564], ["O", "4i", 0.0984, 0, 0.7062], ["O", "4i", 0.2485, 0, 0.4015], ["O", "4i", 0.3436, 0, 0.8507]], "relaxed_in": "r²SCAN", "before_relaxation": {"source": "a guess, made by putting other elements into another crystal's structure, and relaxing or resizing it with learned potentials", "space_group": "C2/m", "cell": {"a": 11.018, "b": 3.727, "c": 7.587, "beta": 101.49}, "sites": [["Ba", "2a", 0, 0, 0], ["V", "4i", 0.2362, 0, 0.6571], ["O", "4i", 0.0991, 0, 0.7089], ["O", "4i", 0.2448, 0, 0.4024], ["O", "4i", 0.3453, 0, 0.8486]]}}, "notes_on_the_results": {"notes": ["DFT reaches this structure both by itself and after a learned potential has taken the relaxation's first steps. Its relaxation looked for no distortion of lower symmetry, except any that an order of spins or orbitals brings. A separate calculation of its harmonic phonons, in the same method, gave an imaginary mode. That may mean that the crystal would distort at 0 K. These values are for the structure as given.", "Through its 6 O, Ba shares edges with 2 Ba, and corners with 6 V. Through its 5 O, V shares edges with 2 V, and corners with 3 Ba and 2 V (V–O–V 150°).", "The crystal lies 72 meV per atom above another structure of this formula, one from the Materials Project in space group C222. That structure has a formation energy of −2.843 eV per atom and 15.8 Å³ per atom, and is listed with 27 atoms in its primitive cell. On its own mesh of k-points, that structure's gap is 3.1 eV in r²SCAN. The Materials Project or the COD lists a sample in that space group.", "The V₂O₅ in the mixture lies 12 meV per atom below a measured form, which is in space group Pmmn (COD 2020756).", "The relaxed crystal is itself among the listed phases, one built by analogy with a form of CaV₂O₆.", "No moments survive from a start with parallel spins.", "The band gap is indirect, from the zone-boundary point k = (0.5, 0.5, −0.5) to the zone-boundary point k = (0.5, 0.5, 0). The least direct gap lies at the zone-boundary point k = (0.5, 0.5, −0.5). Here k is in the reciprocal axes of the conventional cell."]}, "run_times": {"relaxation_and_ground_state": ["The learned potential PET-OMat, first guess at the structure, which DFT may not use (9 atoms): 8 s on 4 vCPUs (Intel Xeon).", "r²SCAN single point, 3 runs (9 atoms): from 11 s (60 k-points, spin-polarised) to 14 s (288 k-points) on 4 vCPUs (AMD EPYC), summing to 38 s.", "r²SCAN relaxation, 3 runs (9 atoms): from 7 s (60 k-points, 2 steps) to 19 s (60 k-points, 12 steps) on 4 vCPUs (AMD EPYC), summing to 37 s.", "r²SCAN single point with band energies, 3 runs (9 atoms, 60 k-points): from 8 s (bands at 37 k-points) to 16 s (bands at 113 k-points) on 4 vCPUs (AMD EPYC), summing to 32 s.", "Together these used 7.7 vCPU-minutes."]}}